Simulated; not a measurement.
{"material": "amorphous SiO₂/largely crystalline HfO₂ with an oxide layer of 50% La and 50% W, at 10.9×10¹⁴ cations/cm²", "family": "thinner and thicker dipole layers between amorphous silica and largely crystalline hafnia", "design": {"dopant": "W", "codopant": "La", "share": 50, "cations": 12}, "added_cations_1e14_per_cm2": {"La": 5.44, "W": 5.44}, "method": "Learned potentials made this structure. NEP89 quenched the two films, and PET-MAD relaxed them, and then, with every mass set to 25 u, melted the middle of the stack at 5000 K, held it at 3200 K for 4.5 ps, cooled it to 1400 K in 9 ps and then to 100 K, and relaxed it. r²SCAN at 500 eV (PAW, Γ point, dipole correction) then relaxed it for up to 12 steps, towards 0.12 eV/Å. Atoms tagged 0 stayed where the potentials put them, and those tagged 2 moved as one body. The undoped stacks' and crystalline oxides' values were calculated beforehand in the DFT code, with the same PAW files. A threshold shift is the vacuum step of a blank, which is the same stack with a layer of HfO₂, less this stack's. The blank's layer has as many cations as this one. What HSE06 adds to the blank is taken from a blank with eight. No cell was tested for whether bonds still join the silica to the hafnia.", "check_against_measurements": "At this dose the method failed its check. With La, Al and Y, mean shifts from the blank were 0.37 V off, where predicting no shift gives 0.29, though the three came out in the measured order. From the stack with no layer, which wasn't the check's zero, they were 0.20 V off. The measured values were interpolated or scaled from other doses, and the other elements and quantities are unchecked at this one. Measured with La alone, in other stacks: −55 mV for each 10¹⁴/cm² (Suarez-Segovia et al., IEEE Electron Device Letters), and −0.35 V from a cap of unknown dose (Sato et al., VLSI Symposium 2008). No measured shift was compared for W.", "limits": "There is no silicon channel, gate metal or fixed charge, and the layer was put at the interface by hand. The potentials have no explicit long-range electrostatics. PET-MAD's energies favour large dipoles more than r²SCAN's do, so it probably exaggerates differences between layers. The slab's free faces can set its gap. The melt's height is fixed by an assumed volume for each oxide, which the added thickness mostly repeats.", "note": "This is one small glass. Its step scatters from glass to glass by 0.6 to 1.2 V, depending on the layer, so only the mean of many is a prediction. A state's shares are as the DFT code divides it among the atoms, and another division would give other shares.", "zero_of_the_shifts": "The blank only adds HfO₂ to HfO₂, which should shift nothing, yet its vacuum step lies 0.41 ± 0.05 V from that of the stack with no layer, for an unknown cause. So the zero of these shifts is unsure by about that much, and those from the blank were mostly more negative than the measured ones.", "threshold_shift_of_all_cells_V": {"mean": -0.725, "standard_error": 0.071, "cells": 125, "mean_from_the_stack_with_no_layer": -0.318}, "r2SCAN": {"vacuum_step_hafnia_less_silica_eV": -1.018, "slab_gap_eV": 3.082, "highest_filled_state_shares": {"Si": 0.0, "O": 0.95, "Hf": 0.04, "La": 0.01, "W": 0.0}, "lowest_empty_state_shares": {"Si": 0.02, "O": 0.39, "Hf": 0.0, "La": 0.02, "W": 0.57}, "threshold_shift_V": -0.498, "largest_force_left_eV_per_angstrom": 0.068, "dopants": {"La": {"effective_coordination_number": 5.99, "oxygen_bond_angstrom": 2.449, "share_of_its_oxygens_on_Si": 0.16, "share_of_its_oxygens_on_Hf": 0.47}, "W": {"effective_coordination_number": 4.33, "oxygen_bond_angstrom": 1.82, "share_of_its_oxygens_on_Si": 0.11, "share_of_its_oxygens_on_Hf": 0.37}}, "Si_O_Si_bridges": 44, "oxygens_on_one_Si": 8, "O_O_bonds": 0}, "structure_from_the_learned_potentials": {"cell_angstrom": [10.5, 10.5, 32.0], "elements": "Si Si O O O Si O Si Si O O Si O O Si O O O O O O Si O O Si Si Si Si O O O Si O O O O Si O Si O O O O O Si O O O Si O O Si O Si O O Si O O O Si O Si O O O O O Si O Si O Hf O Hf O O O O O O O O O Hf Hf Hf Hf O O O O O O O Hf Hf Hf O O O O O Hf Hf O O O O Hf O Hf O O O Hf O Hf Hf O Hf O O Hf O O O O Hf Hf Hf O Hf O O O O O Hf O Hf O O O La O La O W O O O La O O O O O O W La O O O O La La O O O O O W W O O O O O W O W O", "tags": "110100111011100001001011010000100110001000000011011111000101111100111011111111111121212121222112112221222221222212122122121212212121112121111222111111111111111111111111111111111111111", "positions_angstrom": [[9.069, 6.038, 11.678], [5.748, 7.568, 9.523], [6.332, 1.3, 5.221], [0.441, 9.736, 12.767], [5.314, 8.679, 8.428], [4.929, 1.329, 6.074], [4.475, 1.759, 11.929], [7.514, 3.613, 10.468], [1.878, 9.026, 12.435], [9.841, 3.925, 6.948], [5.895, 3.675, 10.678], [6.615, 10.312, 14.891], [1.248, 3.019, 11.743], [1.359, 10.039, 5.467], [8.41, 9.022, 7.415], [3.289, 8.158, 5.648], [5.456, 6.79, 6.444], [8.099, 4.793, 11.423], [3.045, 9.826, 7.66], [9.927, 9.384, 6.986], [4.534, 6.629, 10.081], [8.284, 3.799, 7.409], [2.59, 1.652, 10.004], [1.035, 8.599, 16.666], [10.483, 0.13, 6.112], [9.955, 0.246, 11.96], [7.74, 1.018, 5.995], [6.879, 6.454, 7.138], [4.402, 2.863, 6.154], [0.426, 1.409, 6.983], [8.659, 9.849, 11.504], [3.821, 6.833, 6.427], [3.861, 0.31, 5.384], [1.657, 7.818, 11.344], [6.661, 2.862, 13.086], [8.003, 7.577, 6.81], [0.567, 2.962, 7.374], [3.082, 6.84, 7.905], [1.093, 2.22, 10.354], [7.867, 2.301, 6.982], [8.279, 9.181, 9.007], [9.19, 0.723, 5.241], [6.716, 6.516, 8.758], [3.444, 5.372, 5.8], [4.472, 10.071, 8.434], [1.948, 3.514, 6.8], [7.127, 0.447, 13.498], [4.479, 10.44, 9.987], [2.856, 9.693, 6.03], [8.886, 6.509, 13.238], [7.881, 2.108, 11.041], [3.468, 5.817, 9.1], [5.052, 10.133, 14.838], [7.752, 1.709, 12.665], [8.104, 3.951, 9.001], [0.556, 2.949, 8.992], [3.469, 4.04, 6.75], [0.155, 0.896, 10.663], [7.447, 10.14, 6.777], [7.486, 8.913, 15.169], [5.331, 3.144, 12.132], [2.785, 10.263, 11.906], [1.553, 6.177, 11.407], [0.063, 5.592, 11.396], [3.98, 4.497, 8.255], [5.157, 0.792, 7.608], [2.246, 5.523, 10.087], [6.508, 8.359, 10.705], [3.568, 0.813, 10.974], [7.414, 4.981, 6.714], [8.09, 8.713, 10.522], [8.86, 7.325, 10.749], [9.348, 7.116, 20.745], [0.523, 8.611, 21.185], [3.994, 9.933, 22.826], [2.254, 8.236, 19.218], [9.586, 0.466, 22.071], [0.419, 2.717, 18.393], [3.837, 3.531, 21.185], [5.696, 4.122, 16.932], [9.861, 7.889, 18.823], [7.765, 3.427, 21.179], [2.342, 9.633, 26.771], [5.843, 9.176, 23.107], [2.34, 2.949, 25.245], [4.129, 4.947, 22.621], [5.84, 8.198, 25.251], [7.694, 9.841, 22.468], [4.091, 6.795, 24.765], [5.984, 5.822, 22.369], [9.342, 9.629, 26.776], [7.59, 9.317, 24.958], [2.34, 1.573, 26.718], [2.278, 5.858, 22.81], [2.96, 2.914, 17.72], [4.093, 0.284, 26.342], [2.263, 7.398, 21.364], [5.857, 2.577, 21.022], [2.341, 6.824, 26.72], [0.591, 9.316, 24.955], [0.594, 6.796, 24.764], [7.06, 0.873, 21.344], [0.59, 4.067, 24.952], [5.841, 2.95, 25.245], [7.592, 0.282, 26.344], [2.338, 4.382, 26.772], [7.589, 6.797, 24.764], [9.248, 5.851, 22.353], [4.09, 1.546, 24.761], [7.591, 5.533, 26.344], [0.593, 1.545, 24.76], [9.341, 2.949, 25.245], [0.804, 3.308, 21.145], [5.842, 4.378, 26.774], [5.794, 4.275, 19.836], [4.09, 5.533, 26.346], [7.592, 1.545, 24.761], [3.931, 0.012, 19.574], [0.592, 5.532, 26.343], [9.341, 6.82, 26.718], [0.445, 9.765, 22.801], [4.091, 4.067, 24.957], [2.418, 8.516, 23.116], [9.341, 8.199, 25.249], [4.332, 1.006, 21.576], [4.094, 9.319, 24.954], [9.341, 1.569, 26.714], [9.3, 8.652, 23.224], [2.342, 8.2, 25.248], [2.455, 2.119, 21.692], [0.592, 0.284, 26.341], [3.779, 6.16, 20.854], [7.061, 4.581, 18.41], [2.117, 0.476, 22.764], [5.84, 9.627, 26.779], [0.273, 4.483, 15.037], [9.342, 4.38, 26.772], [2.303, 3.406, 23.234], [7.665, 4.588, 22.768], [9.409, 3.488, 23.229], [0.534, 4.676, 22.649], [5.842, 1.567, 26.712], [7.592, 4.067, 24.955], [5.838, 6.818, 26.72], [9.294, 1.846, 20.23], [8.782, 4.418, 17.157], [2.105, 3.534, 13.736], [2.34, 1.321, 19.828], [7.609, 7.199, 14.422], [2.635, 8.392, 13.702], [0.359, 0.105, 18.555], [1.502, 1.474, 15.937], [5.868, 7.042, 20.224], [7.476, 2.399, 18.522], [0.772, 5.726, 17.578], [6.451, 7.572, 13.153], [0.776, 6.035, 20.755], [5.801, 3.336, 23.031], [7.78, 8.411, 21.075], [6.736, 0.703, 18.138], [4.297, 6.483, 13.479], [6.129, 6.374, 17.923], [4.581, 7.336, 15.776], [9.35, 1.417, 12.952], [4.362, 4.18, 12.831], [2.091, 4.56, 19.26], [3.268, 9.265, 15.795], [6.942, 0.677, 16.293], [2.206, 5.689, 12.788], [3.519, 5.821, 17.941], [5.28, 1.508, 19.239], [9.211, 6.862, 15.755], [1.728, 1.652, 17.684], [10.038, 5.387, 16.368], [2.883, 0.033, 17.792], [8.09, 10.414, 18.851], [3.912, 8.982, 21.012], [6.669, 5.921, 15.148], [5.486, 9.766, 18.363], [4.718, 5.66, 16.672], [8.07, 5.955, 19.754], [0.775, 8.854, 18.374], [3.697, 4.974, 15.282]]}, "structure_after_r2SCAN": {"cell_angstrom": [10.5, 10.5, 32.0], "elements": "Si Si O O O Si O Si Si O O Si O O Si O O O O O O Si O O Si Si Si Si O O O Si O O O O Si O Si O O O O O Si O O O Si O O Si O Si O O Si O O O Si O Si O O O O O Si O Si O Hf O Hf O O O O O O O O O Hf Hf Hf Hf O O O O O O O Hf Hf Hf O O O O O Hf Hf O O O O Hf O Hf O O O Hf O Hf Hf O Hf O O Hf O O O O Hf Hf Hf O Hf O O O O O Hf O Hf O O O La O La O W O O O La O O O O O O W La O O O O La La O O O O O W W O O O O O W O W O", "tags": "110100111011100001001011010000100110001000000011011111000101111100111011111111111121212121222112112221222221222212122122121212212121112121111222111111111111111111111111111111111111111", "positions_angstrom": [[9.018, 6.041, 11.662], [5.739, 7.562, 9.518], [6.332, 1.3, 5.221], [0.411, 9.767, 12.751], [5.314, 8.679, 8.428], [4.929, 1.329, 6.074], [4.428, 1.767, 11.925], [7.481, 3.607, 10.454], [1.821, 9.031, 12.376], [9.841, 3.925, 6.948], [5.859, 3.664, 10.642], [6.501, 10.343, 14.889], [1.242, 3.003, 11.74], [1.359, 10.039, 5.467], [8.41, 9.022, 7.415], [3.289, 8.158, 5.648], [5.456, 6.79, 6.444], [8.047, 4.793, 11.414], [3.045, 9.826, 7.66], [9.927, 9.384, 6.986], [4.522, 6.625, 10.078], [8.284, 3.799, 7.409], [2.565, 1.641, 9.978], [0.871, 8.653, 16.562], [10.483, 0.13, 6.112], [9.906, 0.262, 11.948], [7.74, 1.018, 5.995], [6.879, 6.454, 7.138], [4.402, 2.863, 6.154], [0.426, 1.409, 6.983], [8.625, 9.842, 11.506], [3.821, 6.833, 6.427], [3.861, 0.31, 5.384], [1.573, 7.827, 11.286], [6.613, 2.874, 13.06], [8.003, 7.577, 6.81], [0.567, 2.962, 7.374], [3.082, 6.84, 7.905], [1.077, 2.212, 10.353], [7.867, 2.301, 6.982], [8.279, 9.181, 9.007], [9.19, 0.723, 5.241], [6.716, 6.516, 8.758], [3.444, 5.372, 5.8], [4.472, 10.071, 8.434], [1.948, 3.514, 6.8], [7.066, 0.464, 13.509], [4.492, 10.46, 9.981], [2.856, 9.693, 6.03], [8.797, 6.544, 13.201], [7.832, 2.097, 11.028], [3.454, 5.813, 9.098], [4.934, 10.2, 14.815], [7.692, 1.706, 12.653], [8.104, 3.951, 9.001], [0.556, 2.949, 8.992], [3.469, 4.04, 6.75], [0.112, 0.908, 10.651], [7.447, 10.14, 6.777], [7.354, 8.939, 15.179], [5.286, 3.155, 12.103], [2.748, 10.245, 11.841], [1.495, 6.183, 11.372], [0.013, 5.577, 11.391], [3.98, 4.497, 8.255], [5.157, 0.792, 7.608], [2.208, 5.532, 10.06], [6.491, 8.363, 10.692], [3.548, 0.816, 10.952], [7.414, 4.981, 6.714], [8.072, 8.708, 10.515], [8.836, 7.314, 10.709], [9.114, 7.214, 20.634], [0.278, 8.697, 21.095], [3.75, 10.038, 22.73], [1.979, 8.181, 19.136], [9.363, 0.555, 21.935], [0.268, 2.782, 18.29], [3.626, 3.644, 21.106], [5.571, 4.174, 16.85], [9.61, 7.963, 18.7], [7.542, 3.554, 21.106], [2.097, 9.819, 26.689], [5.609, 9.312, 23.018], [2.095, 3.135, 25.163], [3.896, 5.075, 22.54], [5.594, 8.384, 25.169], [7.457, 9.937, 22.338], [3.845, 6.98, 24.683], [5.751, 5.953, 22.269], [9.096, 9.815, 26.694], [7.344, 9.502, 24.876], [2.094, 1.759, 26.636], [2.035, 5.991, 22.745], [2.813, 2.977, 17.641], [3.847, 0.469, 26.26], [2.018, 7.501, 21.276], [5.648, 2.717, 20.934], [2.095, 7.009, 26.638], [0.345, 9.502, 24.873], [0.348, 6.981, 24.682], [6.821, 0.981, 21.242], [0.345, 4.252, 24.87], [5.595, 3.136, 25.163], [7.346, 0.468, 26.262], [2.093, 4.567, 26.69], [7.343, 6.982, 24.682], [9.005, 5.99, 22.273], [3.844, 1.731, 24.679], [7.346, 5.719, 26.262], [0.348, 1.73, 24.678], [9.095, 3.134, 25.163], [0.59, 3.403, 21.06], [5.596, 4.563, 26.692], [5.59, 4.404, 19.724], [3.845, 5.719, 26.264], [7.346, 1.73, 24.679], [3.787, 0.153, 19.521], [0.346, 5.718, 26.261], [9.096, 7.006, 26.636], [0.212, 9.868, 22.703], [3.846, 4.253, 24.875], [2.166, 8.642, 23.026], [9.095, 8.384, 25.167], [4.124, 1.126, 21.517], [3.848, 9.505, 24.872], [9.095, 1.754, 26.632], [9.052, 8.798, 23.142], [2.096, 8.385, 25.166], [2.243, 2.238, 21.627], [0.346, 0.469, 26.259], [3.536, 6.256, 20.784], [6.915, 4.638, 18.326], [1.878, 0.596, 22.684], [5.595, 9.813, 26.697], [0.174, 4.512, 14.984], [9.096, 4.565, 26.69], [2.073, 3.542, 23.143], [7.433, 4.727, 22.689], [9.178, 3.634, 23.141], [0.297, 4.808, 22.54], [5.596, 1.753, 26.63], [7.346, 4.253, 24.873], [5.592, 7.004, 26.638], [9.129, 1.988, 20.153], [8.656, 4.453, 17.096], [2.073, 3.583, 13.745], [2.174, 1.456, 19.745], [7.518, 7.246, 14.389], [2.581, 8.396, 13.638], [0.242, 0.157, 18.485], [1.398, 1.488, 15.878], [5.631, 7.102, 20.082], [7.322, 2.484, 18.487], [0.64, 5.796, 17.509], [6.392, 7.673, 13.106], [0.534, 6.107, 20.692], [5.568, 3.488, 22.949], [7.528, 8.488, 20.972], [6.607, 0.766, 18.127], [4.27, 6.526, 13.426], [6.028, 6.449, 17.79], [4.434, 7.4, 15.718], [9.29, 1.423, 12.941], [4.326, 4.212, 12.78], [1.938, 4.635, 19.193], [3.114, 9.325, 15.731], [6.819, 0.719, 16.287], [2.17, 5.721, 12.748], [3.422, 5.881, 17.897], [5.115, 1.634, 19.145], [9.088, 6.9, 15.708], [1.588, 1.702, 17.63], [9.915, 5.415, 16.303], [2.769, 0.084, 17.752], [7.995, 10.523, 18.828], [3.653, 9.099, 20.916], [6.52, 5.963, 15.04], [5.393, 9.829, 18.422], [4.602, 5.722, 16.608], [7.873, 6.024, 19.665], [0.562, 8.887, 18.27], [3.595, 5.017, 15.216]]}, "run_times": ["melt and quench of 2 cells with the learned potential PET-MAD, 64 runs (183 atoms): 2,870 to 6,989 s each on 4 vCPUs (AMD EPYC, Intel Xeon).", "r²SCAN relaxation, 127 runs (183 atoms): 169 to 1,057 s each on 16 vCPUs (AMD EPYC, Intel Xeon).", "HSE06 single point, 3 runs (183 atoms): 567 to 1,254 s each on 16 vCPUs (AMD EPYC, Intel Xeon)."]}